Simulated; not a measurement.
{"material": "HfAl₃ on Si(110)", "family": "metallic compounds on silicon and germanium", "design": {"semiconductor": "Si", "face": "(110)", "contact": "HfAl3"}, "name": "HfAl₃ on Si(110)", "semiconductor": "Si", "semiconductor_face": "(110)", "contact": "HfAl3", "contact_structure": "D0₂₃", "contact_space_group": "I4/mmm", "spin": "none, so any magnetic order is left out", "terminating_element": null, "segregated_element": null, "method": "Periodic cells of alternating semiconductor and contact, each with two interfaces and its own orientation of the contact, which takes the strain. The learned potential PET-MAD chose each cell's endings and arrangement. Our DFT code then relaxed all but the semiconductor's middle in r²SCAN (PAW, 480 eV). A barrier joins r²SCAN's Fermi level to the bulk's HSE06 band edges through the electrostatic potential in that middle, with spin–orbit coupling in the valence edge. It and the interface energy are means of the cell's two interfaces. The interface energy is against the bulk semiconductor and the strained contact, whose strain energy is the learned potential's, at the chemical potentials given, and against the pure element for any added atoms. A relaxation has settled once its forces are under 0.12 eV/Å and the next step promises under 0.03 eV, or once they are under 0.35 eV/Å and two steps have gained under 0.03 eV.", "check_against_measurements": {"summary": "This method failed its comparison with measurements on such contacts. Against published barriers of 12 compound contacts on Si and Ge, half of them sputtered nitrides and most with one reading, it was 0.30 eV off (root mean square). The difference between two contacts was 0.36 eV off, which is worse than the 0.26 eV of predicting none, and had the right sign in only 7 of 18 pairs that differ by 0.2 eV or more. Three of the nitrides, including the worst miss, had an amorphous layer at the interface, which the calculation lacks, but it fails without them too. SiGe and interface energies are unchecked. So these values are this method's, and aren't known to be a real contact's.", "properties": {}}, "notes": ["with one cell, the barrier is that of the arrangement found, and another search could give a different one", "every interface is clean and at 0 K; the search lets the outer 3 to 4 Å of each crystal mix, which for a reactive metal can take up most or all of the contact, as that may be only 11 Å thick", "the search is short and can miss the lowest arrangement, and the barriers have no image lowering or band bending", "the k-mesh is shifted to leave out the zone's centre, so states at a band's very edge aren't sampled; a negative barrier means that the Fermi level lies in the band, and its size is rough", "VASP supplied the band edges' small steps from the k-mesh to the true extrema, and the spin–orbit shift"], "electron_barrier_eV": 0.11, "hole_barrier_eV": 1.01, "hse06_band_gap_eV": 1.12, "interface_energy_J_per_m2": 1.0, "values_are": "means over the cells", "cells_without_a_result": 0, "barrier_standard_error_eV": 0.14, "barrier_standard_error_is": "from the 0.14 eV by which such a contact's cells usually scatter", "chemical_potentials_against_the_elements_eV": {"Si": 0.0, "Hf": -0.88, "Al": -0.29}, "cells": [{"contact_face": "(001)", "contact_strains_percent": [2.6, -3.2], "area_angstrom2": 62.8, "formula": "Al40Hf20Si78", "electron_barrier_eV": 0.11, "hole_barrier_eV": 1.01, "interface_energy_J_per_m2": 1.0, "k_mesh": [6, 2, 1], "largest_force_eV_per_angstrom": 0.074, "relaxation_settled": true, "thickest_mixed_layer_angstrom": 0.0, "contact_atoms": 60, "contact_atoms_over_3.6_angstrom_from_the_semiconductors": 44, "structure_from_the_learned_potential": {"lattice_angstrom": [[0.0, 5.44, 0.0], [-11.539, 0.0, 0.0], [0.95, 2.697, 40.845]], "species": ["Al", "Al", "Al", "Al", "Al", "Al", "Al", "Al", "Al", "Al", "Al", "Al", "Hf", "Hf", "Hf", "Hf", "Hf", "Hf", "Si", "Si", "Si", "Si", "Si", "Si", "Si", "Si", "Si", "Si", "Si", "Si", "Si", "Si", "Si", "Si", "Si", "Si", "Si", "Si", "Si", "Si", "Si", "Si", "Si", "Si", "Si", "Si", "Si", "Si", "Si", "Si", "Si", "Si", "Si", "Si", "Si", "Si", "Si", "Si", "Si", "Si", "Si", "Si", "Si", "Si", "Si", "Si", "Si", "Si", "Si", "Si", "Si", "Si", "Si", "Si", "Si", "Si", "Si", "Si", "Si", "Si", "Si", "Si", "Si", "Si", "Si", "Si", "Si", "Si", "Si", "Si", "Si", "Si", "Si", "Si", "Si", "Si", "Hf", "Hf", "Hf", "Hf", "Hf", "Hf", "Al", "Al", "Al", "Al", "Al", "Al", "Al", "Al", "Al", "Al", "Al", "Al", "Al", "Al", "Al", "Al", "Hf", "Hf", "Hf", "Hf", "Al", "Al", "Al", "Al", "Al", "Al", "Al", "Al", "Hf", "Hf", "Hf", "Hf", "Al", "Al", "Al", "Al"], "cartesian_positions_angstrom": [[-8.246, 2.011, -16.351], [-2.477, 4.813, -16.348], [-5.174, 2.281, -16.136], [-10.945, 4.543, -16.137], [-5.226, 4.953, -16.123], [-10.997, 1.87, -16.125], [-8.123, 4.705, -16.116], [-2.35, 2.119, -16.114], [-6.823, 1.05, -14.474], [-1.056, 0.33, -14.469], [-3.384, 3.876, -13.953], [-9.148, 2.944, -13.958], [-3.93, 1.139, -13.787], [-9.702, 0.24, -13.783], [-6.377, 3.847, -13.656], [-0.602, 2.973, -13.655], [-7.409, 1.422, -11.846], [-1.652, 5.395, -11.843], [-10.392, 1.817, -11.765], [-4.635, 5.015, -11.764], [-2.495, 2.654, -11.666], [-8.266, 4.159, -11.662], [-4.935, 2.639, -11.662], [-10.706, 4.194, -11.66], [-1.93, 1.42, -9.626], [-7.705, 5.396, -9.629], [-5.686, 1.464, -9.629], [-11.459, 5.355, -9.624], [-9.592, 1.369, -9.582], [-3.82, 0.01, -9.581], [-9.611, 2.759, -7.701], [-1.91, 2.709, -7.671], [-3.842, 4.052, -7.705], [-7.679, 4.104, -7.674], [-5.781, 2.741, -7.672], [-0.01, 4.07, -7.672], [-1.923, 1.342, -5.758], [-9.613, 1.375, -5.781], [-5.761, 1.359, -5.767], [0.006, 0.005, -5.764], [-7.692, 0.023, -5.757], [-3.844, -0.012, -5.779], [0.0, 4.08, -3.846], [-7.693, 4.08, -3.846], [-3.846, 4.08, -3.846], [-9.616, 2.72, -3.846], [-5.77, 2.72, -3.846], [-1.923, 2.72, -3.846], [-9.616, 1.36, -1.923], [-5.77, 1.36, -1.923], [-1.923, 1.36, -1.923], [-7.693, 0.0, -1.923], [-3.846, 0.0, -1.923], [0.0, 0.0, -1.923], [-7.693, 4.08, 0.0], [-3.846, 4.08, 0.0], [0.0, 4.08, 0.0], [-5.77, 2.72, 0.0], [-1.923, 2.72, 0.0], [-9.616, 2.72, 0.0], [-5.77, 1.36, 1.923], [-1.923, 1.36, 1.923], [-9.616, 1.36, 1.923], [-3.846, 0.0, 1.923], [0.0, 0.0, 1.923], [-7.693, 0.0, 1.923], [-3.846, 4.08, 3.846], [0.0, 4.08, 3.846], [-7.693, 4.08, 3.846], [-1.923, 2.72, 3.846], [-9.616, 2.72, 3.846], [-5.77, 2.72, 3.846], [-1.924, 1.354, 5.765], [-9.623, 1.337, 5.758], [-5.775, 1.371, 5.781], [-0.006, -0.017, 5.782], [-7.694, 0.0, 5.766], [-3.854, 0.018, 5.758], [-7.719, 4.058, 7.67], [-1.949, 2.731, 7.672], [-3.847, 4.093, 7.671], [-11.55, 4.041, 7.704], [-9.619, 2.698, 7.673], [-5.78, 2.75, 7.705], [-11.536, -0.002, 9.581], [-5.765, 1.349, 9.581], [-7.631, 5.335, 9.626], [-1.864, 1.45, 9.627], [-3.876, 5.38, 9.627], [-9.643, 1.401, 9.626], [-6.875, 4.162, 11.654], [-1.101, 2.62, 11.661], [-4.432, 4.138, 11.659], [-10.197, 2.64, 11.663], [-0.812, 4.997, 11.762], [-6.578, 1.782, 11.761], [-3.576, 1.396, 11.85], [-9.349, 5.38, 11.851], [-2.547, 3.826, 13.659], [-8.31, 2.955, 13.657], [-5.873, 0.215, 13.778], [-0.099, 1.119, 13.783], [-5.319, 2.918, 13.948], [-11.093, 3.857, 13.95], [-2.999, 1.032, 14.475], [-8.769, 0.307, 14.475], [-4.295, 4.692, 16.116], [-10.064, 2.093, 16.113], [-1.399, 4.932, 16.126], [-7.168, 1.847, 16.125], [-7.118, 4.518, 16.137], [-1.347, 2.261, 16.138], [-4.418, 2.002, 16.35], [-10.192, 4.783, 16.349], [-2.871, 3.446, 18.298], [0.005, 0.723, 18.333], [-8.641, 3.337, 18.297], [-5.764, 0.619, 18.334], [0.004, 3.437, 18.391], [-8.634, 0.618, 18.382], [-5.766, 3.346, 18.391], [-2.866, 0.725, 18.382], [-4.313, 2.057, 20.424], [-1.428, 4.781, 20.429], [-10.084, 2.004, 20.414], [-7.202, 4.719, 20.427], [-4.316, 4.778, 20.416], [-1.434, 2.063, 20.427], [-10.083, 4.725, 20.423], [-7.198, 2.001, 20.43], [-5.746, 3.424, 22.464], [-2.875, 0.729, 22.457], [0.025, 3.356, 22.463], [-8.645, 0.611, 22.455], [-2.875, 3.455, 22.511], [0.02, 0.633, 22.547], [-8.644, 3.324, 22.509], [-5.749, 0.706, 22.549]]}, "structure_relaxed_in_r2scan": {"lattice_angstrom": [[0.0, 5.44, 0.0], [-11.539, 0.0, 0.0], [0.985, 2.702, 40.853]], "species": ["Al", "Al", "Al", "Al", "Al", "Al", "Al", "Al", "Al", "Al", "Al", "Al", "Hf", "Hf", "Hf", "Hf", "Hf", "Hf", "Si", "Si", "Si", "Si", "Si", "Si", "Si", "Si", "Si", "Si", "Si", "Si", "Si", "Si", "Si", "Si", "Si", "Si", "Si", "Si", "Si", "Si", "Si", "Si", "Si", "Si", "Si", "Si", "Si", "Si", "Si", "Si", "Si", "Si", "Si", "Si", "Si", "Si", "Si", "Si", "Si", "Si", "Si", "Si", "Si", "Si", "Si", "Si", "Si", "Si", "Si", "Si", "Si", "Si", "Si", "Si", "Si", "Si", "Si", "Si", "Si", "Si", "Si", "Si", "Si", "Si", "Si", "Si", "Si", "Si", "Si", "Si", "Si", "Si", "Si", "Si", "Si", "Si", "Hf", "Hf", "Hf", "Hf", "Hf", "Hf", "Al", "Al", "Al", "Al", "Al", "Al", "Al", "Al", "Al", "Al", "Al", "Al", "Al", "Al", "Al", "Al", "Hf", "Hf", "Hf", "Hf", "Al", "Al", "Al", "Al", "Al", "Al", "Al", "Al", "Hf", "Hf", "Hf", "Hf", "Al", "Al", "Al", "Al"], "cartesian_positions_angstrom": [[-8.298, 2.023, -16.372], [-2.53, 4.796, -16.372], [-5.227, 2.275, -16.15], [-10.998, 4.543, -16.149], [-5.291, 4.954, -16.135], [-11.061, 1.863, -16.134], [-8.172, 4.71, -16.122], [-2.4, 2.109, -16.121], [-6.924, 1.078, -14.462], [-1.156, 0.297, -14.459], [-3.336, 3.914, -13.954], [-9.106, 2.904, -13.956], [-4.022, 1.165, -13.766], [-9.794, 0.214, -13.766], [-6.344, 3.86, -13.656], [-0.574, 2.954, -13.655], [-7.423, 1.413, -11.806], [-1.66, 5.398, -11.804], [-10.359, 1.82, -11.757], [-4.602, 5.003, -11.757], [-2.488, 2.682, -11.681], [-8.256, 4.129, -11.683], [-4.958, 2.628, -11.632], [-10.729, 4.19, -11.634], [-1.896, 1.435, -9.632], [-7.667, 5.376, -9.632], [-5.653, 1.469, -9.612], [-11.422, 5.342, -9.611], [-9.569, 1.349, -9.574], [-3.799, 0.021, -9.575], [-9.598, 2.752, -7.704], [-1.899, 2.704, -7.672], [-3.828, 4.055, -7.706], [-7.668, 4.103, -7.673], [-5.766, 2.745, -7.669], [0.004, 4.062, -7.67], [-1.915, 1.341, -5.759], [-9.603, 1.375, -5.784], [-5.753, 1.361, -5.768], [0.017, 0.002, -5.767], [-7.684, 0.022, -5.758], [-3.834, -0.012, -5.784], [0.0, 4.08, -3.846], [-7.693, 4.08, -3.846], [-3.846, 4.08, -3.846], [-9.616, 2.72, -3.846], [-5.77, 2.72, -3.846], [-1.923, 2.72, -3.846], [-9.616, 1.36, -1.923], [-5.77, 1.36, -1.923], [-1.923, 1.36, -1.923], [-7.693, 0.0, -1.923], [-3.846, 0.0, -1.923], [0.0, 0.0, -1.923], [-7.693, 4.08, 0.0], [-3.846, 4.08, 0.0], [0.0, 4.08, 0.0], [-5.77, 2.72, 0.0], [-1.923, 2.72, 0.0], [-9.616, 2.72, 0.0], [-5.77, 1.36, 1.923], [-1.923, 1.36, 1.923], [-9.616, 1.36, 1.923], [-3.846, 0.0, 1.923], [0.0, 0.0, 1.923], [-7.693, 0.0, 1.923], [-3.846, 4.08, 3.846], [0.0, 4.08, 3.846], [-7.693, 4.08, 3.846], [-1.923, 2.72, 3.846], [-9.616, 2.72, 3.846], [-5.77, 2.72, 3.846], [-1.91, 1.358, 5.767], [-9.611, 1.338, 5.759], [-5.76, 1.372, 5.784], [0.01, -0.016, 5.785], [-7.68, -0.002, 5.769], [-3.841, 0.019, 5.76], [-7.694, 4.053, 7.67], [-1.924, 2.738, 7.67], [-3.828, 4.096, 7.673], [-11.526, 4.048, 7.706], [-9.597, 2.696, 7.674], [-5.756, 2.743, 7.708], [-11.497, 0.01, 9.576], [-5.727, 1.338, 9.576], [-7.581, 5.329, 9.613], [-1.81, 1.459, 9.612], [-3.825, 5.365, 9.635], [-9.595, 1.424, 9.635], [-6.886, 4.176, 11.636], [-1.115, 2.611, 11.634], [-4.416, 4.121, 11.687], [-10.187, 2.661, 11.688], [-0.759, 4.984, 11.757], [-6.523, 1.803, 11.758], [-3.582, 1.404, 11.806], [-9.358, 5.379, 11.803], [-2.501, 3.843, 13.657], [-8.27, 2.94, 13.656], [-5.948, 0.2, 13.768], [-0.18, 1.145, 13.767], [-5.265, 2.89, 13.953], [-11.036, 3.894, 13.954], [-3.08, 1.063, 14.461], [-8.85, 0.28, 14.457], [-4.319, 4.7, 16.125], [-10.088, 2.083, 16.123], [-1.445, 4.941, 16.137], [-7.215, 1.841, 16.137], [-7.148, 4.524, 16.149], [-1.378, 2.259, 16.15], [-4.449, 2.014, 16.371], [-10.218, 4.769, 16.37], [-2.888, 3.449, 18.29], [-0.032, 0.722, 18.31], [-8.657, 3.333, 18.29], [-5.801, 0.621, 18.311], [-0.01, 3.43, 18.392], [-8.676, 0.616, 18.388], [-5.78, 3.352, 18.392], [-2.906, 0.727, 18.388], [-4.329, 2.061, 20.436], [-1.449, 4.78, 20.428], [-10.114, 2.001, 20.423], [-7.229, 4.72, 20.423], [-4.344, 4.782, 20.424], [-1.459, 2.062, 20.422], [-10.099, 4.722, 20.436], [-7.218, 2.002, 20.428], [-5.782, 3.435, 22.466], [-2.889, 0.723, 22.464], [-0.013, 3.348, 22.465], [-8.659, 0.62, 22.463], [-2.907, 3.453, 22.544], [0.005, 0.627, 22.566], [-8.677, 3.33, 22.544], [-5.765, 0.716, 22.566]]}}], "notes_on_the_results": {"notes": ["the chemical potentials given are in the middle of the range that the two crystals allow; the search could add or remove atoms at those, as if from a reservoir, and the interface energy includes what that gained; had the two crystals been their only source, with pure elements left over, the same cells would give about 1.7 J/m², or less if those elements reacted in turn"]}, "run_times": ["structure search with the learned potential PET-MAD (138 atoms): 804 s on 16 vCPUs (AMD EPYC).", "r²SCAN relaxation in our DFT code (138 atoms): 107 s on 16 vCPUs (AMD EPYC).", "r²SCAN single point in our DFT code (138 atoms): 261 s on 16 vCPUs (AMD EPYC)."]}